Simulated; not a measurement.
{"formula": "KNa4SnSb3", "space_group": "P2_1/c", "property": "spin–orbit splittings at the band edges", "method": {"name": "r²SCAN with spin–orbit coupling", "program": "dft", "known_error": "In our tests on 11 semiconductors with no atom heavier than tellurium, r²SCAN's split-off energies were typically 5% under the measured ones (in Carrier and Wei, arXiv:cond-mat/0403409), while its gaps are usually too narrow, and its spin splittings have had only one test against measurement (Sakano et al., arXiv:1205.3005)."}, "notes": ["The bands, and so the gap, were made self-consistent with spin–orbit coupling, with no atom moved.", "The crystal has an inversion, which with time reversal keeps every level twofold, so no band's spins are split.", "Coordinates of k are in the reciprocal axes of the conventional cell.", "The remaining notes are on the crystal's structure and ground state.", "Without spin–orbit coupling, a narrow gap in r²SCAN+rVV10 of a compound of Sb, Te, Hg or Tl can be too wide as well as too narrow.", "With spin–orbit coupling a gap in r²SCAN+rVV10 is usually too narrow, so it needn't be nearer the real one than the gap without."], "caution": "The crystal's structure or ground state is in some doubt; see the notes after the results.", "values": {"r²SCAN_gap_without_the_coupling_eV": 0.64, "r²SCAN_gap_with_the_coupling_eV": 0.51, "valence_top_at": "Γ", "conduction_bottom_at": "near k = (0, 0.45, 0.01)", "valence_spin_splitting_meV": 0, "valence_spin_splitting_coefficient_α_eV_Å": 0, "conduction_spin_splitting_meV": 0, "conduction_spin_splitting_coefficient_α_eV_Å": 0}, "structure": {"cell": {"a": 9.113, "b": 8.237, "c": 17.21, "beta": 121.56}, "sites": [["K", "4e", 0.0905, 0.0225, 0.4128], ["Na", "4e", 0.1614, 0.1629, 0.082], ["Na", "4e", 0.1702, 0.6268, 0.7414], ["Na", "4e", 0.2272, 0.5489, 0.4066], ["Na", "4e", 0.4304, 0.5074, 0.2584], ["Sn", "4e", 0.4799, 0.1528, 0.4098], ["Sb", "4e", 0.1656, 0.2399, 0.7606], ["Sb", "4e", 0.2311, 0.7117, 0.585], ["Sb", "4e", 0.4864, 0.201, 0.5775]], "relaxed_in": "r²SCAN+rVV10", "starting_structure": "a calculated one from the Materials Project"}, "ground_state": {"method": "r²SCAN+rVV10", "program": "dft", "energy_above_hull_meV_per_atom": 3, "magnetic_order": "none"}, "notes_on_the_results": {"notes": ["Without the coupling, neither edge is a threefold level that lies clear of the other bands, so no split-off energy is given.", "The remaining notes are on the crystal's structure and ground state.", "The ground state's band edges weren't searched for again with spin–orbit coupling, so its gap with that may be too wide."]}, "run_times": {"this_property": ["r²SCAN single point (36 atoms, 8 k-points): 28 s on 4 vCPUs (AMD EPYC).", "r²SCAN single point (36 atoms, 36 k-points): 16 s on 16 vCPUs (AMD EPYC).", "r²SCAN single point with band energies, 3 runs (36 atoms, 24 k-points): from 24 s (bands at 20 k-points) to 64 s (bands at 73 k-points) on 16 vCPUs (AMD EPYC), summing to 1.9 min.", "r²SCAN+SOC single point with band energies (36 atoms, 18 k-points, with a search for the band edges over many further k-points): 73 s on 16 vCPUs (AMD EPYC).", "Together these used 55 vCPU-minutes."]}}